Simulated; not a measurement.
{"material": "monolayer arsenene on CoSi₂(111)", "family": "contacts to monolayer semiconductors", "design": {"channel": "arsenene", "contact": "CoSi2", "face": null}, "system": "monolayer arsenene on CoSi₂(111)", "channel": "arsenene", "contact": "CoSi₂", "contact_structure": "fluorite", "contact_face": "(111)", "method": "One unstrained sheet on a slab of the contact, relaxed in r²SCAN+rVV10 by our DFT code, with 0.1 eV of Gaussian smearing, from a structure that the learned potential PET-MAD had chosen and relaxed. The free sheet's HSE06 band edges, with spin–orbit shifts from r²SCAN in VASP, are placed by the electrostatic potential at the sheet's innermost atoms. The values are the cells' weighted mean.", "check_against_measurements": {"summary": "Against published spectra of 18 monolayers on clean conductors (such as those of Bruix et al.), hole barriers were 0.20 eV off (root mean square, and 0.64 at worst), and the change from one channel to another 0.13 eV off, while three monolayer transistors' electron barriers (Xing et al. and Liu et al.) were 0.16 to 0.63 eV under the calculated ones. The change from one contact to another is much less sure: in those spectra it was 0.23 eV off, no better than predicting no change (0.20), and in devices, mostly of thicker flakes that were calculated as one sheet, it was 0.34 eV off against 0.42, a gain that rests on one laboratory's series, with only 5 of 14 large calculated changes measured at half their size or more. One more measured contact gave no result, as its relaxation didn't settle. A later comparison, with one spectrum each of MoSSe, WSSe, PtTe₂, phosphorene, arsenene and PbI₂ (such as that of Sakano et al.), was worse: their hole barriers were 0.38 eV off (0.73 for phosphorene), and a change of channel 0.41 eV, against 0.73 for predicting none. Beyond those, only the dichalcogenides of Mo and W, PtSe₂, InSe and GaSe were compared. The other properties, the metallic compounds and most of the other contacts weren't.", "properties": {"electron barrier": {"bar": "missed, with an error of 0.23 eV in a change of contact in spectra, against 0.20 for predicting no change, though it met the bar in devices and, over all the spectra, for a change of channel", "least_change_taken_as_resolved": "0.45 eV"}, "hole barrier": {"bar": "missed, with an error of 0.23 eV in a change of contact in spectra, against 0.20 for predicting no change, though it met the bar in devices and, over all the spectra, for a change of channel", "least_change_taken_as_resolved": "0.45 eV"}}, "failed": {"a barrier's change between two contacts, against spectra": "an error in a change of 0.23 eV, against a bar of 0.40 and 0.20 for predicting no change, though it beat that against devices"}}, "limits": "This is an ideal, clean and static contact to an undoped sheet, unlike a metal that is evaporated straight onto one. The free sheet's edges are moved rigidly, which leaves out the contact's screening of the gap and the mixing of their states. Barriers read from transistors can be far lower. Only pure Fe, Co and Ni have spin, and no charge density wave is looked for, though a contact's free top layer can relax into one. The sheet can shift one thin slab's work function by up to about 0.3 eV.", "caution": "Some of these results are doubtful; see the notes after them.", "definitions": "The electron barrier is the sheet's conduction edge less the Fermi level, and the hole barrier the Fermi level less its valence edge. The spacing is between the two facing planes of atoms. The work of separation parts the two without letting either relax.", "free_sheet": {"structure": "buckled honeycomb", "lattice_A": [3.559, 3.559], "ionisation_energy_eV": 5.683, "electron_affinity_eV": 3.578}, "values": {"electron_barrier_eV": 0.823, "hole_barrier_eV": 1.282, "work_function_of_slab_underside_eV": 5.283, "vacuum_level_change_on_adding_sheet_eV": -0.828, "rigid_work_of_separation_J_per_m2": 0.634, "spacing_between_outer_planes_A": 2.456}, "cells": [{"contact_thickness": "9 planes", "contact_strains": [-0.0127, -0.0127], "area_A2": 142.64, "weight": 0.5, "values": {"electron_barrier_eV": 0.634, "hole_barrier_eV": 1.471, "work_function_of_slab_underside_eV": 5.298, "vacuum_level_change_on_adding_sheet_eV": -1.025, "rigid_work_of_separation_J_per_m2": 0.798, "spacing_between_outer_planes_A": 2.258}, "largest_force_eV_per_A": 0.035, "structure_from_learned_potential": {"cell_A": [[-3.559, 12.33, 0.0], [-8.899, -9.248, 0.0], [0.0, 0.0, 26.474]], "symbols": ["As", "As", "As", "As", "As", "As", "As", "As", "As", "As", "As", "As", "As", "As", "As", "As", "As", "As", "As", "As", "As", "As", "As", "As", "As", "As", "Si", "Si", "Si", "Si", "Si", "Si", "Si", "Si", "Si", "Si", "Si", "Si", "Co", "Co", "Co", "Co", "Co", "Co", "Co", "Co", "Co", "Co", "Co", "Co", "Si", "Si", "Si", "Si", "Si", "Si", "Si", "Si", "Si", "Si", "Si", "Si", "Si", "Si", "Si", "Si", "Si", "Si", "Si", "Si", "Si", "Si", "Si", "Si", "Co", "Co", "Co", "Co", "Co", "Co", "Co", "Co", "Co", "Co", "Co", "Co", "Si", "Si", "Si", "Si", "Si", "Si", "Si", "Si", "Si", "Si", "Si", "Si", "Si", "Si", "Si", "Si", "Si", "Si", "Si", "Si", "Si", "Si", "Si", "Si", "Co", "Co", "Co", "Co", "Co", "Co", "Co", "Co", "Co", "Co", "Co", "Co", "Si", "Si", "Si", "Si", "Si", "Si", "Si", "Si", "Si", "Si", "Si", "Si"], "positions_A": [[-15.033, -0.533, 17.952], [-13.285, 0.5, 19.381], [-16.836, 2.526, 17.938], [-15.046, 3.579, 19.283], [-18.625, 5.6, 17.962], [-16.818, 6.652, 19.286], [-13.228, 2.534, 17.962], [-11.487, 3.584, 19.366], [-15.043, 5.629, 17.897], [-13.271, 6.64, 19.294], [-16.828, 8.731, 17.942], [-15.061, 9.721, 19.382], [-11.466, 5.618, 17.939], [-9.703, 6.647, 19.329], [-13.275, 8.738, 17.978], [-11.484, 9.707, 19.394], [-15.024, 11.809, 18.048], [-13.261, 12.814, 19.474], [-7.922, 5.608, 17.95], [-6.15, 6.656, 19.332], [-9.72, 8.709, 17.956], [-7.928, 9.731, 19.33], [-11.51, 11.782, 18.047], [-9.685, 12.812, 19.368], [-13.246, 14.841, 18.042], [-11.462, 15.909, 19.382], [-0.006, -0.004, 14.522], [-1.775, 6.158, 14.521], [-2.668, 2.565, 14.534], [-3.558, -1.027, 14.526], [-4.448, -4.626, 14.521], [-4.448, 8.724, 14.515], [-5.337, 5.131, 14.524], [-6.228, 1.545, 14.523], [-7.113, -2.052, 14.515], [-8.01, -5.654, 14.526], [-8.905, 4.111, 14.516], [-9.789, 0.512, 14.509], [-4.152, 1.029, 13.884], [-5.932, 7.182, 13.878], [-6.827, 3.598, 13.878], [-7.709, 0.003, 13.876], [-8.593, -3.6, 13.878], [-5.037, -2.57, 13.878], [-5.935, -6.165, 13.879], [-10.39, 2.565, 13.877], [-11.268, -1.038, 13.877], [-3.258, 4.615, 13.883], [-9.494, -7.199, 13.884], [-1.486, -1.553, 13.878], [-2.078, 0.508, 13.076], [-3.854, 6.669, 13.073], [-4.747, 3.082, 13.075], [-5.631, -0.513, 13.074], [-6.52, -4.112, 13.072], [-2.966, -3.092, 13.072], [-7.418, 5.65, 13.071], [-8.308, 2.057, 13.073], [-9.19, -1.545, 13.073], [-1.181, 4.105, 13.075], [-7.42, -7.708, 13.073], [-11.868, 1.02, 13.073], [-10.382, 2.569, 11.581], [-8.602, -3.596, 11.581], [-9.492, -7.193, 11.581], [-5.042, 10.789, 11.581], [-5.932, 7.193, 11.581], [-11.272, -1.028, 11.581], [-3.263, 4.624, 11.581], [-4.153, 1.028, 11.581], [-5.042, -2.569, 11.581], [-5.932, -6.165, 11.581], [-6.822, 3.596, 11.581], [-7.712, 0.0, 11.581], [-2.076, 0.514, 10.77], [-3.856, 6.679, 10.77], [-4.746, 3.082, 10.77], [-5.636, -0.514, 10.77], [-6.526, -4.11, 10.77], [-2.966, -3.082, 10.77], [-7.415, 5.651, 10.77], [-8.305, 2.055, 10.77], [-9.195, -1.541, 10.77], [-1.186, 4.11, 10.77], [-7.416, -7.706, 10.77], [-11.865, 1.028, 10.77], [0.0, 0.0, 9.955], [-1.78, 6.165, 9.955], [-2.67, 2.569, 9.955], [-3.559, -1.028, 9.955], [-4.449, -4.624, 9.955], [-4.449, 8.734, 9.955], [-5.339, 5.138, 9.955], [-6.229, 1.541, 9.955], [-7.119, -2.055, 9.955], [-8.009, -5.651, 9.955], [-8.898, 4.11, 9.955], [-9.788, 0.514, 9.955], [-8.305, 2.055, 8.459], [-6.526, -4.11, 8.459], [-10.975, 4.624, 8.459], [-2.966, 10.275, 8.459], [-3.856, 6.679, 8.459], [-9.195, -1.541, 8.459], [-1.186, 4.11, 8.459], [-2.076, 0.514, 8.459], [-2.966, -3.082, 8.459], [-7.415, 5.651, 8.459], [-4.746, 3.082, 8.459], [-5.636, -0.514, 8.459], [0.0, 0.0, 7.641], [-1.78, 6.165, 7.641], [-2.67, 2.569, 7.641], [-3.559, -1.028, 7.641], [-4.449, -4.624, 7.641], [-4.449, 8.734, 7.641], [-5.339, 5.138, 7.641], [-6.229, 1.541, 7.641], [-7.119, -2.055, 7.641], [-8.009, -5.651, 7.641], [-8.898, 4.11, 7.641], [-9.788, 0.514, 7.641], [-10.382, 2.569, 7.0], [-8.602, -3.596, 7.0], [-9.492, -7.193, 7.0], [-5.042, 10.789, 7.0], [-5.932, 7.193, 7.0], [-11.272, -1.028, 7.0], [-3.263, 4.624, 7.0], [-4.153, 1.028, 7.0], [-5.042, -2.569, 7.0], [-5.932, -6.165, 7.0], [-6.822, 3.596, 7.0], [-7.712, 0.0, 7.0]]}, "structure_after_dft": {"cell_A": [[-3.559, 12.33, 0.0], [-8.899, -9.248, 0.0], [0.0, 0.0, 26.474]], "symbols": ["As", "As", "As", "As", "As", "As", "As", "As", "As", "As", "As", "As", "As", "As", "As", "As", "As", "As", "As", "As", "As", "As", "As", "As", "As", "As", "Si", "Si", "Si", "Si", "Si", "Si", "Si", "Si", "Si", "Si", "Si", "Si", "Co", "Co", "Co", "Co", "Co", "Co", "Co", "Co", "Co", "Co", "Co", "Co", "Si", "Si", "Si", "Si", "Si", "Si", "Si", "Si", "Si", "Si", "Si", "Si", "Si", "Si", "Si", "Si", "Si", "Si", "Si", "Si", "Si", "Si", "Si", "Si", "Co", "Co", "Co", "Co", "Co", "Co", "Co", "Co", "Co", "Co", "Co", "Co", "Si", "Si", "Si", "Si", "Si", "Si", "Si", "Si", "Si", "Si", "Si", "Si", "Si", "Si", "Si", "Si", "Si", "Si", "Si", "Si", "Si", "Si", "Si", "Si", "Co", "Co", "Co", "Co", "Co", "Co", "Co", "Co", "Co", "Co", "Co", "Co", "Si", "Si", "Si", "Si", "Si", "Si", "Si", "Si", "Si", "Si", "Si", "Si"], "positions_A": [[-15.163, -0.527, 16.96], [-13.254, 0.421, 18.266], [-16.895, 2.511, 17.07], [-15.1, 3.545, 18.371], [-18.717, 5.634, 17.024], [-16.961, 6.699, 18.366], [-13.301, 2.555, 17.032], [-11.501, 3.552, 18.406], [-15.118, 5.659, 17.104], [-13.297, 6.738, 18.367], [-16.956, 8.774, 17.07], [-15.104, 9.847, 18.402], [-11.503, 5.692, 17.074], [-9.706, 6.638, 18.48], [-13.341, 8.788, 17.023], [-11.517, 9.892, 18.263], [-15.071, 11.701, 16.788], [-13.338, 12.852, 18.167], [-7.995, 5.703, 16.96], [-6.217, 6.77, 18.479], [-9.742, 8.712, 16.954], [-8.081, 9.73, 18.476], [-11.48, 11.925, 16.784], [-9.855, 12.823, 18.396], [-13.472, 14.924, 16.793], [-11.688, 15.904, 18.265], [-0.05, 0.018, 14.732], [-1.77, 6.114, 14.73], [-2.668, 2.57, 14.684], [-3.572, -1.038, 14.706], [-4.449, -4.623, 14.754], [-4.579, 8.74, 14.732], [-5.339, 5.156, 14.705], [-6.188, 1.579, 14.728], [-7.057, -2.168, 14.732], [-7.993, -5.659, 14.706], [-8.828, 4.223, 14.731], [-9.788, 0.516, 14.632], [-4.176, 1.038, 14.064], [-5.942, 7.174, 14.046], [-6.828, 3.617, 14.079], [-7.719, -0.028, 14.476], [-8.582, -3.599, 14.083], [-5.019, -2.566, 14.046], [-5.944, -6.145, 14.046], [-10.35, 2.58, 14.483], [-11.294, -1.004, 14.478], [-3.241, 4.64, 14.062], [-9.487, -7.218, 14.062], [-1.495, -1.555, 14.081], [-2.099, 0.501, 13.313], [-3.85, 6.708, 13.32], [-4.745, 3.111, 13.311], [-5.662, -0.522, 13.32], [-6.501, -4.114, 13.266], [-2.982, -3.1, 13.266], [-7.422, 5.677, 13.266], [-8.288, 2.065, 13.342], [-9.197, -1.559, 13.343], [-1.162, 4.097, 13.312], [-7.394, -7.724, 13.32], [-11.879, 1.04, 13.343], [-10.382, 2.569, 11.785], [-8.602, -3.596, 11.785], [-9.492, -7.193, 11.785], [-5.042, 10.789, 11.785], [-5.932, 7.193, 11.785], [-11.272, -1.028, 11.785], [-3.263, 4.624, 11.785], [-4.153, 1.028, 11.785], [-5.042, -2.569, 11.785], [-5.932, -6.165, 11.785], [-6.822, 3.596, 11.785], [-7.712, 0.0, 11.785], [-2.076, 0.514, 11.036], [-3.856, 6.679, 11.036], [-4.746, 3.082, 11.036], [-5.636, -0.514, 11.036], [-6.526, -4.11, 11.036], [-2.966, -3.082, 11.036], [-7.415, 5.651, 11.036], [-8.305, 2.055, 11.036], [-9.195, -1.541, 11.036], [-1.186, 4.11, 11.036], [-7.416, -7.706, 11.036], [-11.865, 1.028, 11.036], [0.0, 0.0, 10.187], [-1.78, 6.165, 10.187], [-2.67, 2.569, 10.187], [-3.559, -1.028, 10.187], [-4.449, -4.624, 10.187], [-4.449, 8.734, 10.187], [-5.339, 5.138, 10.187], [-6.229, 1.541, 10.187], [-7.119, -2.055, 10.187], [-8.009, -5.651, 10.187], [-8.898, 4.11, 10.187], [-9.788, 0.514, 10.187], [-8.305, 2.055, 8.716], [-6.526, -4.11, 8.716], [-10.975, 4.624, 8.716], [-2.966, 10.275, 8.716], [-3.856, 6.679, 8.716], [-9.195, -1.541, 8.716], [-1.186, 4.11, 8.716], [-2.076, 0.514, 8.716], [-2.966, -3.082, 8.716], [-7.415, 5.651, 8.716], [-4.746, 3.082, 8.716], [-5.636, -0.514, 8.716], [0.0, 0.0, 7.901], [-1.78, 6.165, 7.901], [-2.67, 2.569, 7.901], [-3.559, -1.028, 7.901], [-4.449, -4.624, 7.901], [-4.449, 8.734, 7.901], [-5.339, 5.138, 7.901], [-6.229, 1.541, 7.901], [-7.119, -2.055, 7.901], [-8.009, -5.651, 7.901], [-8.898, 4.11, 7.901], [-9.788, 0.514, 7.901], [-10.382, 2.569, 7.19], [-8.602, -3.596, 7.19], [-9.492, -7.193, 7.19], [-5.042, 10.789, 7.19], [-5.932, 7.193, 7.19], [-11.272, -1.028, 7.19], [-3.263, 4.624, 7.19], [-4.153, 1.028, 7.19], [-5.042, -2.569, 7.19], [-5.932, -6.165, 7.19], [-6.822, 3.596, 7.19], [-7.712, 0.0, 7.19]]}}, {"contact_thickness": "12 planes", "contact_strains": [-0.0127, -0.0127], "area_A2": 142.64, "weight": 0.5, "values": {"electron_barrier_eV": 1.011, "hole_barrier_eV": 1.093, "work_function_of_slab_underside_eV": 5.269, "vacuum_level_change_on_adding_sheet_eV": -0.63, "rigid_work_of_separation_J_per_m2": 0.469, "spacing_between_outer_planes_A": 2.654}, "largest_force_eV_per_A": 0.036, "structure_from_learned_potential": {"cell_A": [[-3.559, 12.33, 0.0], [-8.899, -9.248, 0.0], [0.0, 0.0, 29.54]], "symbols": ["As", "As", "As", "As", "As", "As", "As", "As", "As", "As", "As", "As", "As", "As", "As", "As", "As", "As", "As", "As", "As", "As", "As", "As", "As", "As", "Si", "Si", "Si", "Si", "Si", "Si", "Si", "Si", "Si", "Si", "Si", "Si", "Co", "Co", "Co", "Co", "Co", "Co", "Co", "Co", "Co", "Co", "Co", "Co", "Si", "Si", "Si", "Si", "Si", "Si", "Si", "Si", "Si", "Si", "Si", "Si", "Si", "Si", "Si", "Si", "Si", "Si", "Si", "Si", "Si", "Si", "Si", "Si", "Co", "Co", "Co", "Co", "Co", "Co", "Co", "Co", "Co", "Co", "Co", "Co", "Si", "Si", "Si", "Si", "Si", "Si", "Si", "Si", "Si", "Si", "Si", "Si", "Si", "Si", "Si", "Si", "Si", "Si", "Si", "Si", "Si", "Si", "Si", "Si", "Co", "Co", "Co", "Co", "Co", "Co", "Co", "Co", "Co", "Co", "Co", "Co", "Si", "Si", "Si", "Si", "Si", "Si", "Si", "Si", "Si", "Si", "Si", "Si", "Si", "Si", "Si", "Si", "Si", "Si", "Si", "Si", "Si", "Si", "Si", "Si", "Co", "Co", "Co", "Co", "Co", "Co", "Co", "Co", "Co", "Co", "Co", "Co", "Si", "Si", "Si", "Si", "Si", "Si", "Si", "Si", "Si", "Si", "Si", "Si"], "positions_A": [[-15.258, -3.906, 21.037], [-13.491, -2.852, 22.415], [-17.057, -0.839, 21.033], [-15.261, 0.211, 22.372], [-18.826, 2.254, 21.052], [-17.046, 3.297, 22.427], [-13.468, -0.812, 21.008], [-11.708, 0.213, 22.405], [-15.272, 2.29, 21.03], [-13.499, 3.281, 22.454], [-17.032, 5.367, 21.062], [-15.283, 6.387, 22.501], [-11.709, 2.292, 21.055], [-9.928, 3.274, 22.467], [-13.486, 5.374, 21.131], [-11.701, 6.364, 22.54], [-15.228, 8.435, 21.101], [-13.477, 9.473, 22.504], [-8.153, 2.263, 21.052], [-6.372, 3.298, 22.431], [-9.949, 5.34, 21.106], [-8.133, 6.374, 22.436], [-11.704, 8.404, 21.135], [-9.898, 9.459, 22.458], [-13.461, 11.5, 21.066], [-11.695, 12.541, 22.446], [0.002, -0.007, 17.614], [-1.786, 6.164, 17.61], [-2.671, 2.559, 17.609], [-3.557, -1.034, 17.62], [-4.447, -4.621, 17.621], [-4.453, 8.728, 17.623], [-5.341, 5.135, 17.619], [-6.229, 1.536, 17.619], [-7.121, -2.054, 17.614], [-8.007, -5.652, 17.605], [-8.894, 4.111, 17.614], [-9.794, 0.513, 17.618], [-4.153, 1.014, 16.975], [-5.935, 7.188, 16.978], [-6.82, 3.589, 16.976], [-7.718, -0.002, 16.975], [-8.607, -3.596, 16.974], [-5.044, -2.568, 16.975], [-5.928, -6.162, 16.974], [-10.377, 2.567, 16.974], [-11.279, -1.032, 16.975], [-3.268, 4.613, 16.974], [-9.488, -7.2, 16.974], [-1.48, -1.551, 16.978], [-2.074, 0.505, 16.172], [-3.861, 6.672, 16.172], [-4.748, 3.072, 16.171], [-5.64, -0.516, 16.17], [-6.527, -4.108, 16.172], [-2.967, -3.086, 16.172], [-7.414, 5.647, 16.171], [-8.304, 2.052, 16.17], [-9.201, -1.542, 16.171], [-1.188, 4.104, 16.173], [-7.41, -7.708, 16.172], [-11.862, 1.024, 16.171], [-10.382, 2.569, 14.678], [-8.602, -3.596, 14.678], [-9.492, -7.193, 14.678], [-5.042, 10.789, 14.678], [-5.932, 7.193, 14.678], [-11.272, -1.028, 14.678], [-3.263, 4.624, 14.678], [-4.153, 1.028, 14.678], [-5.042, -2.569, 14.678], [-5.932, -6.165, 14.678], [-6.822, 3.596, 14.678], [-7.712, 0.0, 14.678], [-2.076, 0.514, 13.875], [-3.856, 6.679, 13.875], [-4.746, 3.082, 13.875], [-5.636, -0.514, 13.875], [-6.526, -4.11, 13.875], [-2.966, -3.082, 13.875], [-7.415, 5.651, 13.875], [-8.305, 2.055, 13.875], [-9.195, -1.541, 13.875], [-1.186, 4.11, 13.875], [-7.416, -7.706, 13.875], [-11.865, 1.028, 13.875], [0.0, 0.0, 13.07], [-1.78, 6.165, 13.07], [-2.67, 2.569, 13.07], [-3.559, -1.028, 13.07], [-4.449, -4.624, 13.07], [-4.449, 8.734, 13.07], [-5.339, 5.138, 13.07], [-6.229, 1.541, 13.07], [-7.119, -2.055, 13.07], [-8.009, -5.651, 13.07], [-8.898, 4.11, 13.07], [-9.788, 0.514, 13.07], [-8.305, 2.055, 11.571], [-6.526, -4.11, 11.571], [-10.975, 4.624, 11.571], [-2.966, 10.275, 11.571], [-3.856, 6.679, 11.571], [-9.195, -1.541, 11.571], [-1.186, 4.11, 11.571], [-2.076, 0.514, 11.571], [-2.966, -3.082, 11.571], [-7.415, 5.651, 11.571], [-4.746, 3.082, 11.571], [-5.636, -0.514, 11.571], [0.0, 0.0, 10.765], [-1.78, 6.165, 10.765], [-2.67, 2.569, 10.765], [-3.559, -1.028, 10.765], [-4.449, -4.624, 10.765], [-4.449, 8.734, 10.765], [-5.339, 5.138, 10.765], [-6.229, 1.541, 10.765], [-7.119, -2.055, 10.765], [-8.009, -5.651, 10.765], [-8.898, 4.11, 10.765], [-9.788, 0.514, 10.765], [-10.382, 2.569, 9.955], [-8.602, -3.596, 9.955], [-9.492, -7.193, 9.955], [-5.042, 10.789, 9.955], [-5.932, 7.193, 9.955], [-11.272, -1.028, 9.955], [-3.263, 4.624, 9.955], [-4.153, 1.028, 9.955], [-5.042, -2.569, 9.955], [-5.932, -6.165, 9.955], [-6.822, 3.596, 9.955], [-7.712, 0.0, 9.955], [-6.229, 1.541, 8.459], [-8.009, 7.706, 8.459], [-8.898, 4.11, 8.459], [-9.788, 0.514, 8.459], [-10.678, -3.082, 8.459], [-7.119, -2.055, 8.459], [-8.009, -5.651, 8.459], [-8.898, -9.248, 8.459], [-4.449, 8.734, 8.459], [-5.339, 5.138, 8.459], [-2.67, 2.569, 8.459], [-3.559, -1.028, 8.459], [-10.382, 2.569, 7.641], [-8.602, -3.596, 7.641], [-9.492, -7.193, 7.641], [-5.042, 10.789, 7.641], [-5.932, 7.193, 7.641], [-11.272, -1.028, 7.641], [-3.263, 4.624, 7.641], [-4.153, 1.028, 7.641], [-5.042, -2.569, 7.641], [-5.932, -6.165, 7.641], [-6.822, 3.596, 7.641], [-7.712, 0.0, 7.641], [-8.305, 2.055, 7.0], [-6.526, -4.11, 7.0], [-10.975, 4.624, 7.0], [-2.966, 10.275, 7.0], [-3.856, 6.679, 7.0], [-9.195, -1.541, 7.0], [-1.186, 4.11, 7.0], [-2.076, 0.514, 7.0], [-2.966, -3.082, 7.0], [-7.415, 5.651, 7.0], [-4.746, 3.082, 7.0], [-5.636, -0.514, 7.0]]}, "structure_after_dft": {"cell_A": [[-3.559, 12.33, 0.0], [-8.899, -9.248, 0.0], [0.0, 0.0, 29.54]], "symbols": ["As", "As", "As", "As", "As", "As", "As", "As", "As", "As", "As", "As", "As", "As", "As", "As", "As", "As", "As", "As", "As", "As", "As", "As", "As", "As", "Si", "Si", "Si", "Si", "Si", "Si", "Si", "Si", "Si", "Si", "Si", "Si", "Co", "Co", "Co", "Co", "Co", "Co", "Co", "Co", "Co", "Co", "Co", "Co", "Si", "Si", "Si", "Si", "Si", "Si", "Si", "Si", "Si", "Si", "Si", "Si", "Si", "Si", "Si", "Si", "Si", "Si", "Si", "Si", "Si", "Si", "Si", "Si", "Co", "Co", "Co", "Co", "Co", "Co", "Co", "Co", "Co", "Co", "Co", "Co", "Si", "Si", "Si", "Si", "Si", "Si", "Si", "Si", "Si", "Si", "Si", "Si", "Si", "Si", "Si", "Si", "Si", "Si", "Si", "Si", "Si", "Si", "Si", "Si", "Co", "Co", "Co", "Co", "Co", "Co", "Co", "Co", "Co", "Co", "Co", "Co", "Si", "Si", "Si", "Si", "Si", "Si", "Si", "Si", "Si", "Si", "Si", "Si", "Si", "Si", "Si", "Si", "Si", "Si", "Si", "Si", "Si", "Si", "Si", "Si", "Co", "Co", "Co", "Co", "Co", "Co", "Co", "Co", "Co", "Co", "Co", "Co", "Si", "Si", "Si", "Si", "Si", "Si", "Si", "Si", "Si", "Si", "Si", "Si"], "positions_A": [[-15.266, -3.96, 20.305], [-13.483, -2.854, 21.608], [-17.117, -0.901, 20.29], [-15.278, 0.212, 21.485], [-18.839, 2.277, 20.352], [-17.061, 3.339, 21.747], [-13.431, -0.809, 20.221], [-11.656, 0.214, 21.584], [-15.321, 2.36, 20.29], [-13.524, 3.262, 21.78], [-17.029, 5.41, 20.416], [-15.326, 6.416, 21.951], [-11.716, 2.364, 20.347], [-9.928, 3.235, 21.814], [-13.476, 5.436, 20.633], [-11.68, 6.346, 22.086], [-15.134, 8.408, 20.482], [-13.463, 9.524, 21.938], [-8.152, 2.26, 20.359], [-6.406, 3.301, 21.773], [-10.022, 5.33, 20.508], [-8.143, 6.338, 21.727], [-11.741, 8.355, 20.621], [-9.871, 9.481, 21.76], [-13.378, 11.475, 20.339], [-11.67, 12.547, 21.781], [0.016, -0.028, 17.756], [-1.798, 6.172, 17.734], [-2.686, 2.55, 17.719], [-3.54, -1.022, 17.762], [-4.445, -4.607, 17.766], [-4.457, 8.723, 17.754], [-5.371, 5.14, 17.754], [-6.232, 1.538, 17.746], [-7.115, -2.027, 17.738], [-7.996, -5.651, 17.708], [-8.882, 4.11, 17.733], [-9.788, 0.502, 17.746], [-4.158, 1.004, 17.043], [-5.949, 7.194, 17.046], [-6.811, 3.582, 17.042], [-7.729, 0.011, 17.044], [-8.612, -3.582, 17.082], [-5.04, -2.544, 17.057], [-5.913, -6.148, 17.057], [-10.36, 2.575, 17.053], [-11.289, -1.032, 17.044], [-3.285, 4.608, 17.069], [-9.482, -7.208, 17.086], [-1.463, -1.554, 17.05], [-2.077, 0.5, 16.291], [-3.871, 6.672, 16.295], [-4.752, 3.062, 16.278], [-5.655, -0.506, 16.277], [-6.521, -4.093, 16.296], [-2.968, -3.077, 16.299], [-7.408, 5.637, 16.283], [-8.297, 2.056, 16.271], [-9.203, -1.53, 16.281], [-1.194, 4.106, 16.297], [-7.399, -7.707, 16.29], [-11.846, 1.033, 16.29], [-10.382, 2.569, 14.77], [-8.602, -3.596, 14.77], [-9.492, -7.193, 14.77], [-5.042, 10.789, 14.77], [-5.932, 7.193, 14.77], [-11.272, -1.028, 14.77], [-3.263, 4.624, 14.77], [-4.153, 1.028, 14.77], [-5.042, -2.569, 14.77], [-5.932, -6.165, 14.77], [-6.822, 3.596, 14.77], [-7.712, 0.0, 14.77], [-2.076, 0.514, 13.988], [-3.856, 6.679, 13.988], [-4.746, 3.082, 13.988], [-5.636, -0.514, 13.988], [-6.526, -4.11, 13.988], [-2.966, -3.082, 13.988], [-7.415, 5.651, 13.988], [-8.305, 2.055, 13.988], [-9.195, -1.541, 13.988], [-1.186, 4.11, 13.988], [-7.416, -7.706, 13.988], [-11.865, 1.028, 13.988], [0.0, 0.0, 13.205], [-1.78, 6.165, 13.205], [-2.67, 2.569, 13.205], [-3.559, -1.028, 13.205], [-4.449, -4.624, 13.205], [-4.449, 8.734, 13.205], [-5.339, 5.138, 13.205], [-6.229, 1.541, 13.205], [-7.119, -2.055, 13.205], [-8.009, -5.651, 13.205], [-8.898, 4.11, 13.205], [-9.788, 0.514, 13.205], [-8.305, 2.055, 11.683], [-6.526, -4.11, 11.683], [-10.975, 4.624, 11.683], [-2.966, 10.275, 11.683], [-3.856, 6.679, 11.683], [-9.195, -1.541, 11.683], [-1.186, 4.11, 11.683], [-2.076, 0.514, 11.683], [-2.966, -3.082, 11.683], [-7.415, 5.651, 11.683], [-4.746, 3.082, 11.683], [-5.636, -0.514, 11.683], [0.0, 0.0, 10.906], [-1.78, 6.165, 10.906], [-2.67, 2.569, 10.906], [-3.559, -1.028, 10.906], [-4.449, -4.624, 10.906], [-4.449, 8.734, 10.906], [-5.339, 5.138, 10.906], [-6.229, 1.541, 10.906], [-7.119, -2.055, 10.906], [-8.009, -5.651, 10.906], [-8.898, 4.11, 10.906], [-9.788, 0.514, 10.906], [-10.382, 2.569, 10.094], [-8.602, -3.596, 10.094], [-9.492, -7.193, 10.094], [-5.042, 10.789, 10.094], [-5.932, 7.193, 10.094], [-11.272, -1.028, 10.094], [-3.263, 4.624, 10.094], [-4.153, 1.028, 10.094], [-5.042, -2.569, 10.094], [-5.932, -6.165, 10.094], [-6.822, 3.596, 10.094], [-7.712, 0.0, 10.094], [-6.229, 1.541, 8.604], [-8.009, 7.706, 8.604], [-8.898, 4.11, 8.604], [-9.788, 0.514, 8.604], [-10.678, -3.082, 8.604], [-7.119, -2.055, 8.604], [-8.009, -5.651, 8.604], [-8.898, -9.248, 8.604], [-4.449, 8.734, 8.604], [-5.339, 5.138, 8.604], [-2.67, 2.569, 8.604], [-3.559, -1.028, 8.604], [-10.382, 2.569, 7.8], [-8.602, -3.596, 7.8], [-9.492, -7.193, 7.8], [-5.042, 10.789, 7.8], [-5.932, 7.193, 7.8], [-11.272, -1.028, 7.8], [-3.263, 4.624, 7.8], [-4.153, 1.028, 7.8], [-5.042, -2.569, 7.8], [-5.932, -6.165, 7.8], [-6.822, 3.596, 7.8], [-7.712, 0.0, 7.8], [-8.305, 2.055, 7.111], [-6.526, -4.11, 7.111], [-10.975, 4.624, 7.111], [-2.966, 10.275, 7.111], [-3.856, 6.679, 7.111], [-9.195, -1.541, 7.111], [-1.186, 4.11, 7.111], [-2.076, 0.514, 7.111], [-2.966, -3.082, 7.111], [-7.415, 5.651, 7.111], [-4.746, 3.082, 7.111], [-5.636, -0.514, 7.111]]}}], "notes_on_the_results": {"notes": ["some of the sheet's atoms lie about a bond's length from the contact's, so mixed states may lie in its gap"]}, "run_times": ["starting structure from the learned potential PET-MAD, 2 runs (134 to 170 atoms): 45 to 55 s each on 16 vCPUs (AMD EPYC, Intel Xeon).", "r²SCAN+rVV10 relaxation in our DFT code, 3 runs (134 to 170 atoms): 1,051 to 3,222 s each on 60 vCPUs (AMD EPYC, Intel Xeon).", "r²SCAN+rVV10 single point in our DFT code, 2 runs (134 to 170 atoms): 171 to 699 s each on 60 vCPUs (AMD EPYC).", "r²SCAN+rVV10 single points on the whole and its two parts in our DFT code (134 atoms): 203 s on 60 vCPUs (AMD EPYC).", "r²SCAN+rVV10 single points on the whole and its two parts in our DFT code (170 atoms): 332 s on 60 vCPUs (AMD EPYC)."]}